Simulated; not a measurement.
{"formula": "Nb3CoAl3Si2", "space_group": "P-62m", "property": "orbital make-up of the electronic states", "method": {"name": "r²SCAN, with Löwdin's projections of the states", "program": "our DFT code", "known_error": "In our tests on 61 crystals, our DFT code and VASP agreed within 0.05 eV on a centre and 1 point on a share nine times in ten, but another choice of orbitals often changes a share by 10 to 60% of itself, and typically moves a centre by 0.1 eV, or by 0.3 for an early metal's d and 0.7 for a metal's p."}, "notes": ["Our DFT code projects the states on free atoms' orbitals, made orthogonal by Löwdin's method, and our own script averages over energy, so counts and shares are approximate.", "A shell's centre is the mean energy of the middle 80% of its filled states, over all its element's atoms, and its marks are the means around their 10% and 90% points. Its count includes its share of the bonds, so a formally empty shell has one too.", "Energies are from the Fermi level, and states are counted down to −12 eV, or −17 for Nb 4d, Al 3p and Si 3p. A shell may have gaps between its marks, so its centre is a mean and needn't be a level. Weight in a distant band can pull a mark far out, and the centre too.", "Densities of states are of both spins, and are converged to about 5%, except beside narrow peaks and in dips. Those at the Fermi level are averaged over about 0.1 eV, so beside a steep edge they take in its tail.", "The rest of the states lies in shells that aren't named, such as most elements' outer s, or in no orbital, as between the atoms. Most metals' empty p shells aren't projected on, so their neighbours' counts and shares take in part of that weight.", "The remaining notes are on the crystal's structure and ground state.", "r²SCAN puts the magnetic metals Cr, Fe and Co too low in energy beside many of their compounds, so one that has been made can seem unstable, most of all where that element is among its competing phases."], "structure": {"cell": {"a": 6.557, "c": 3.531}, "sites": [["Nb", "3f", 0.4059, 0, 0], ["Co", "1a", 0, 0, 0], ["Al", "3g", 0.7555, 0, 0.5], ["Si", "2d", "1/3", "2/3", 0.5]], "relaxed_in": "r²SCAN", "starting_structure": "a calculated one from the Alexandria database"}, "values": {"filled_shells": {"Nb 4d": {"electrons_per_atom": 4.5, "centre_eV": -2.45, "lower_mark_eV": -6.2, "upper_mark_eV": -0.4}, "Co 3d": {"electrons_per_atom": 8.1, "centre_eV": -1.81, "lower_mark_eV": -3.4, "upper_mark_eV": -0.5}, "Al 3p": {"electrons_per_atom": 2.2, "centre_eV": -4.11, "lower_mark_eV": -8.7, "upper_mark_eV": -1.0}, "Si 3p": {"electrons_per_atom": 2.8, "centre_eV": -4.02, "lower_mark_eV": -6.9, "upper_mark_eV": -1.8}}, "states_at_the_fermi_level_per_eV_per_atom": 0.38, "mean_states_per_eV_per_atom_in_ranges_from_the_fermi_level": {"−1.5 to 0 eV": 0.69, "−0.3 to 0 eV": 0.65, "0 to 0.3 eV": 0.35, "0 to 1.5 eV": 0.46}, "shares_at_the_fermi_level_percent": {"Nb 4d": 60, "Co 3d": 24, "Al 3p": 8, "Si 3p": 3, "the rest": 5}, "states_at_the_fermi_level_per_eV_per_atom_of_its_element": {"Nb 4d": 0.67, "Co 3d": 0.81, "Al 3p": 0.09, "Si 3p": 0.057}}, "ground_state": {"method": "r²SCAN", "program": "our DFT code", "energy_above_hull_meV_per_atom": 82, "magnetic_order": "none"}, "notes_on_the_results": {"notes": ["Within 1.5 eV of the Fermi level the density of states, per eV and atom and averaged over about 0.1 eV, is highest (1.03) at −0.30 eV. It stays above half of that from −1.18 to −0.12 eV. Within 1.5 eV of the Fermi level it is lowest (0.15) at +0.40 eV."]}, "run_times": {"this_property": ["Our DFT code, r²SCAN single point with density of states (9 atoms, 360 k-points, 2,736-point k-mesh for the density of states): 26 s on 16 vCPUs (Intel Xeon)."]}}